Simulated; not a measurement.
{"formula": "GeSiS3", "space_group": "P2_1/c", "property": "point defect", "of": {"defect": "S on Ge's site"}, "method": {"name": "r²SCAN+rVV10 supercell at one k-point, searched from several starting structures in PBEsol, corrected for its size, and set against HSE06's band edges", "program": "VASP 6.6.1, with our DFT code for the band edges and the permittivity, and pydefect 0.10.1 for the correction", "known_error": "This sort of defect wasn't checked systematically, but donors' levels deeper than 0.1 eV were 0.4 eV from measured ones on average, and anion vacancies' 0.6 eV; formation energies were 0.5 eV off for Schottky and Frenkel pairs, nearly all in halides, and a like calculation of neutral oxygen vacancies was 0.8 eV off."}, "notes": ["Charges from +2 to −4 were calculated, in a supercell of 60 atoms whose images lie 10.5 Å apart. There, at one mean-value k-point, away from Γ, VASP relaxed 30 defect structures with PBEsol, and then, with r²SCAN+rVV10, the best at each charge that the defect held. A relaxation stops, often at its first step in the second functional, once it is predicted to gain under 4 meV more in the first or 8 meV in the second, and that gain is counted. One that runs out of steps may have up to 50 meV left. The size correction (after Kumagai and Oba) uses a static permittivity of 5.9 to 14.5 by axis.", "The remaining notes are on the crystal's structure and ground state.", "The gap in r²SCAN+rVV10 is typically 20 to 30% too narrow, by our tests."], "caution": "Some of these results are doubtful; see the notes after them.", "structure": {"cell": {"a": 7.05, "b": 10.491, "c": 6.562, "beta": 107.14}, "sites": [["Ge", "4e", 0.1244, 0.0429, 0.2774], ["Si", "4e", 0.3083, 0.7245, 0.4861], ["S", "4e", 0.0492, 0.664, 0.9], ["S", "4e", 0.2169, 0.5296, 0.4398], ["S", "4e", 0.5084, 0.7355, 0.8039]], "relaxed_in": "r²SCAN+rVV10", "starting_structure": "a calculated one from the Alexandria database"}, "values": {"host_band_gap_eV": 2.9, "stable_charges": [2, 0, -4], "further_charges_may_be_stable": true, "transition_levels": [{"charges": "+2/0", "above_valence_band_eV": 0.1, "below_conduction_band_eV": 2.8}, {"charges": "0/-4", "above_valence_band_eV": 1.64, "below_conduction_band_eV": 1.26}], "formation_energy_with_fermi_level_at_valence_band_top_eV": {"+2": 1.66, "+1": 1.84, "0": 1.86, "-1": 3.65, "-2": 5.17, "-3": 7.02, "-4": 8.4}, "formation_energy_with_fermi_level_in_mid_gap_eV": 1.86, "growth_for_these_energies": {"favours_the_defect": "most", "chemical_potentials_from_elements_at_0_K_eV": {"S": -0.6, "Ge": 0.0}, "in_equilibrium_with": ["the phases into which the crystal would decompose, in its place", "elemental Ge", "solid SiS₂ from the Materials Project", "solid GeSiS₄ from Alexandria"]}, "capture_of_a_carrier": {"charge_before": -3, "captures": "electron", "zero_phonon_line_eV": 1.52, "relaxation_energy_eV": 0.36, "mean_phonon_energy_meV": 37, "huang_rhys_factor": 9.6, "classical_barrier_to_nonradiative_capture_eV": 0.96, "emission_peak_if_radiative_eV": 1.17, "emission_width_at_300_K_eV": 0.34}}, "ground_state": {"method": "r²SCAN+rVV10", "program": "our DFT code", "energy_above_hull_meV_per_atom": 26, "magnetic_order": "none"}, "notes_on_the_results": {"notes": ["Aligned by the mean electrostatic potential, HSE06's valence-band top lies 0.27 eV below r²SCAN+rVV10's, and its conduction-band bottom 0.30 eV above r²SCAN+rVV10's, whose gap is 2.33 eV with the supercell's settings. Unless it is said below, a deep level stays put while those edges move, so its depth changes by that edge's shift.", "The level (+2/0) takes more than one electron at once, but there the charge +1 lies 0.09 eV higher, so near that a negative U isn't shown. The level (0/−4) takes more than one electron at once (negative U), and there the charge −1 lies 0.16 eV higher, −2 lies 0.04 eV higher and −3 lies 0.26 eV higher.", "At a charge of +2, it has 2 S at 2.05 to 2.09 Å, where Ge had 3 S at 2.41 to 2.60 Å (of which 1 S is now 3.42 Å away), and lies 0.8 Å off the site, and one Ge atom has moved 1.0 Å off its site. At a charge of 0, it has 2 S at 2.07 Å, where Ge had 3 S at 2.41 to 2.60 Å (of which 1 S is now 3.39 Å away), and lies 0.9 Å off the site. At a charge of −4, it has 1 Si at 2.09 Å and 1 Ge at 2.37 Å, where Ge had 3 S at 2.41 to 2.60 Å (of which 3 S are now 3.38 to 4.78 Å away), and lies 2.3 Å off the site, and one Si atom has moved 1.1 Å towards the defect's site.", "At a charge of −2 it or the atoms near it can rearrange, but the best such structure that was found misses being stable by 0.04 eV where it comes nearest: it has 1 S at 2.10 Å and 1 Ge at 2.49 Å, where Ge had 3 S at 2.41 to 2.60 Å (of which 2 S are now 3.65 to 4.25 Å away), and lies 1.9 Å off the site, and one Ge atom has moved 1.1 Å towards the defect's site.", "These energies put the crystal 26 meV per atom above its competing phases of other formulas, which is within the functional's error, so it is taken as level with them, which narrows the chemical potentials' range or fixes them.", "At a charge of −3 the defect can capture an electron from the conduction-band bottom, which frees 1.52 eV. The atoms then move, by 2.5 amu^½ Å in mass-weighted distance, and give 0.36 eV to phonons, so the emission peaks at 1.17 eV. Of that relaxation, 0.22 eV is the correction for the cell's size, mostly for the ions' polarisation beyond it. The motion and its forces are only those within the cell. By the forces that set off that motion, the phonons' mean energy is 37 meV, and so the Huang–Rhys factor is 9.6. That makes the band 0.27 eV wide at half its height in the cold, and 0.34 eV at 300 K. The two states' parabolas cross 0.96 eV up, which is the classical barrier to capture without light. Any error in HSE06's gap passes into these energies. This capture is at the level (−3/−4), 1.38 eV above the valence-band top and 1.52 eV below the conduction-band bottom. That isn't among the levels above, since the state at a charge of −3 misses being stable by 0.26 eV where it comes nearest. In that state, with one unpaired electron and 61% of the atoms' spin on three S and two Ge, it has 1 Si at 2.08 Å and 1 Ge at 2.37 Å, where Ge had 3 S at 2.41 to 2.60 Å (of which 3 S are now 3.39 to 4.74 Å away), and lies 2.3 Å off the site, and one Si atom has moved 1.1 Å towards the defect's site. Stiff modes rule the phonons' mean energy, so the Huang–Rhys factor is a lower bound. In our tests in GaN, this method's emission peaks were 0.15 to 0.9 eV too low.", "At a charge of −4 at least one starting structure didn't settle, or rearranged the whole cell, and is left out. That near the valence-band top, and at so high a charge, (+2/0) may not lie in the gap at all, given the error of the correction for the cell's size.", "With the Fermi level less than 0.80 eV below the conduction-band bottom its energy is below zero, so it would form until it had pushed the Fermi level back.", "The size correction reaches 2.0 eV, so the energy at a charge of −4 is less sure. The level (+2/0) lies inside r²SCAN's own valence band, and would leave the gap if it moved with that edge to HSE06's. By this method, the last hole at a charge of +2 is bound hardly more deeply, if at all, than one that traps itself in the perfect crystal, which gains perhaps 0.18 eV with its self-interaction avoided. So it may belong or pass to the host, and that charge may not be stable. At a charge of −4 it has moved so far that it is really an interstitial beside a vacancy. Only the nearest neighbours are listed, so longer bonds may be left out. HSE06 often makes so wide a gap too narrow, by a few tenths of an eV or, in the widest, by over 2 eV, so levels may lie further from one edge or both than is given, and one just inside the true gap may be missed. The edges' error also passes into the formation energies of charged states, and of those with a shallow or localised carrier."]}, "run_times": {"this_property": ["Our DFT code, r²SCAN single point, 2 runs (20 atoms): 10 s (24 k-points) and 17 s (90 k-points) on 4 vCPUs (Intel Xeon 6975P-C).", "Our DFT code, r²SCAN single point with band energies, 3 runs (20 atoms, 24 k-points): from 11 s (bands at 17 k-points) to 36 s (bands at 78 k-points) on 4 vCPUs, summing to 65 s.", "Our DFT code, r²SCAN single point with band energies (20 atoms, 48 k-points, bands at 4 k-points): 3 s on one H100 GPU.", "Our DFT code, HSE06 single point with band energies (20 atoms, 24 k-points, bands at 2 k-points): 3.9 min on 16 vCPUs (AMD EPYC).", "Our DFT code, r²SCAN DFPT Γ-point phonons, permittivity and Born charges with their ground state (20 atoms, 32 k-points, further k-points of its own for the field's response): 2.5 min on 4 vCPUs (AMD EPYC 9R45).", "pydefect, finite-size charge corrections, 32 runs: 2 to 3 s each on 4 vCPUs (AMD EPYC), summing to 73 s.", "Its runs, timed or not, include those on the perfect crystal, and any on an element, but not those behind its hull of competing phases."]}}